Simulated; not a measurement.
{"formula": "Pt9AgSn2", "space_group": "P4/mmm", "property": "Mössbauer parameters", "of": {"nucleus": "119Sn"}, "method": {"name": "r²SCAN", "program": "dft", "known_error": "In our tests its isomer shifts missed 27 measured ones by 0.12 mm/s on average, and its splittings were typically a quarter off, and too large for tin(II)."}, "notes": ["The parameters are for atoms at rest. Velocities are for the γ ray of 23.87 keV. The splitting has the sign of eQVzz, for the excited level's tabulated quadrupole moment Q of −132 mb (Stone, IAEA, INDC(NDS)-0833, 2021).", "The isomer shift is against CaSnO₃ or SnO₂, from the density at the nucleus by a straight line that is fitted to the measured shifts of 27 sites. How well it ranks similar crystals hasn't been tested.", "Spin–orbit coupling is left out, which can move the gradients at and beside Pt and Sn. In our tests it moved some heavy elements' by next to nothing, and Bi's in Bi₂Se₃ by over half."], "structure": {"cell": {"a": 4.002, "c": 12.048}, "sites": [["Pt", "1a", 0, 0, 0], ["Pt", "2e", 0, 0.5, 0.5], ["Pt", "2g", 0, 0, 0.3346], ["Pt", "4i", 0, 0.5, 0.1656], ["Ag", "1c", 0.5, 0.5, 0], ["Sn", "2h", 0.5, 0.5, 0.3274]], "relaxed_in": "r²SCAN", "starting_structure": "a calculated one from the Alexandria database"}, "values": {"sites": {"Sn": {"isomer_shift_mm_per_s": 1.36, "quadrupole_splitting_mm_per_s": 0.07, "Vzz_1e21_V_per_m2": -0.82, "asymmetry": 0, "Vzz_axis": "along c"}}}, "ground_state": {"method": "r²SCAN", "program": "dft", "energy_above_hull_meV_per_atom": 31, "magnetic_order": "none"}, "notes_on_the_results": {"notes": ["By Löwdin's projections, Sn's valence shell holds 1.43 s and 2.60 p electrons, of which the p orbital along the axis of Vzz holds 0.88 electrons, and the two across it 0.86 each on average. These counts move charge from anions to cations, so they compare only between sites with like neighbours, and to about 0.03 electron. In our tests an imbalance of under 0.2 electron followed the gradient poorly. In a few test crystals an s electron was worth about +3.6 mm/s of shift, and a p electron −0.4."]}, "run_times": {"this_property": ["r²SCAN single point with electric field gradients (12 atoms, 968 k-points): 21 s on 16 vCPUs (Intel Xeon).", "r²SCAN single point with electric field gradients (12 atoms, 432 k-points): 30 s on 4 vCPUs (Intel Xeon).", "r²SCAN single point (12 atoms, 432 k-points): 42 s on 4 vCPUs (Intel Xeon).", "Together these used 10 vCPU-minutes."]}}